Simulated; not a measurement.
{"material": "Nb₄N₅ on ZnS(110)", "family": "metallic compounds on III–V and II–VI semiconductors", "design": {"semiconductor": "ZnS", "face": "(110)", "contact": "Nb4N5"}, "name": "Nb₄N₅ on ZnS(110)", "semiconductor": "ZnS", "semiconductor_face": "(110)", "contact": "Nb4N5", "contact_structure": "relaxed from COD 1539323", "contact_space_group": "I4/m", "spin": "none, so any magnetic order is left out", "terminating_element": null, "segregated_element": null, "method": "Periodic cells of alternating semiconductor and contact, each with two interfaces and its own orientation of the contact, which takes the strain. The learned potential PET-MAD chose each cell's endings and arrangement. Our DFT code then relaxed all but the semiconductor's middle in r²SCAN (PAW, 480 eV). A barrier joins r²SCAN's Fermi level to the bulk's HSE06 band edges through the electrostatic potential in that middle, with spin–orbit coupling in the valence edge. It and the interface energy are means of the cell's two interfaces. The interface energy is against the bulk semiconductor and the strained contact, whose strain energy is the learned potential's, at the chemical potentials given, which are in the middle of any range that is left free, and against the pure element for any added atoms. That with no reservoir has each cell at the potentials that favour it least, of those that the two crystals allow. A relaxation has settled once its forces are under 0.12 eV/Å and the next step promises under 0.03 eV, or once they are under 0.35 eV/Å and two steps have gained under 0.03 eV.", "check_against_measurements": {"summary": "This method failed its comparison with measurements on such contacts. Against 47 published barriers of cleanly laid contacts on III–V crystals, nearly all pure metals and two on an antimony-covered face, it was 0.30 eV off (root mean square), and 0.19 eV too low on average. The difference between two contacts on one crystal was 0.22 eV off, which is worse than the 0.17 eV of predicting none, though the difference between two semiconductors under one metal did beat that. These compounds, the ordered alloys and interface energies are unchecked. So these values are this method's, and aren't known to be a real contact's.", "properties": {}}, "notes": ["every interface is clean and at 0 K; the search lets the outer 3 to 4 Å of each crystal mix, which for a reactive metal can take up most or all of the contact, as that may be only 11 Å thick", "the search is short and can miss the lowest arrangement, and the barriers have no image lowering or band bending", "the k-mesh is shifted to leave out the zone's centre, so states at a band's very edge aren't sampled; a negative barrier means that the Fermi level lies in the band, and its size is rough", "VASP supplied the band edges' small steps from the k-mesh to the true extrema, and the spin–orbit shift", "the comparison with measurements above has no II–VI crystal; in a separate one, electron barriers on ZnS, ZnTe and CdTe were nearly 0.4 eV too low"], "caution": "Some of these results are doubtful; see the notes after them.", "electron_barrier_eV": 1.42, "hole_barrier_eV": 1.94, "hse06_band_gap_eV": 3.36, "interface_energy_J_per_m2": 1.52, "interface_energy_with_no_reservoir_J_per_m2": 2.32, "values_are": "means over the cells", "cells_without_a_result": 0, "barrier_standard_error_eV": 0.28, "barrier_standard_error_is": "from these cells' scatter", "chemical_potentials_against_the_elements_eV": {"Zn": -0.98, "S": -0.98, "Nb": -1.39, "N": -1.11}, "cells": [{"contact_face": "(110)", "contact_strains_percent": [1.5, -2.8], "area_angstrom2": 61.6, "formula": "N42Nb36S40Zn36", "electron_barrier_eV": 1.7, "hole_barrier_eV": 1.66, "interface_energy_J_per_m2": 1.45, "k_mesh": [6, 2, 1], "largest_force_eV_per_angstrom": 0.08, "relaxation_settled": true, "thickest_mixed_layer_angstrom": 0.0, "contact_atoms": 78, "contact_atoms_over_3.6_angstrom_from_the_semiconductors": 53, "structure_from_the_learned_potential": {"lattice_angstrom": [[0.0, 5.388, 0.0], [-11.43, 0.0, 0.0], [-1.52, -1.649, 39.728]], "species": ["Nb", "Nb", "Nb", "N", "N", "N", "Nb", "Nb", "Nb", "N", "N", "N", "Nb", "Nb", "N", "Nb", "N", "N", "Nb", "N", "Nb", "N", "Nb", "N", "S", "S", "S", "Zn", "S", "S", "S", "Zn", "Zn", "Zn", "Zn", "Zn", "Zn", "S", "S", "S", "S", "S", "S", "Zn", "Zn", "Zn", "S", "S", "S", "Zn", "Zn", "Zn", "S", "S", "S", "Zn", "Zn", "Zn", "S", "S", "S", "Zn", "Zn", "Zn", "S", "S", "S", "Zn", "Zn", "Zn", "S", "S", "S", "Zn", "Zn", "Zn", "S", "S", "S", "Zn", "Zn", "Zn", "S", "S", "S", "Zn", "Zn", "Zn", "Zn", "Zn", "S", "S", "Zn", "S", "Zn", "S", "S", "Zn", "S", "S", "Nb", "N", "N", "Nb", "Nb", "N", "N", "N", "Nb", "N", "Nb", "Nb", "N", "N", "N", "Nb", "Nb", "Nb", "N", "N", "N", "Nb", "Nb", "Nb", "N", "N", "N", "Nb", "Nb", "Nb", "N", "N", "N", "Nb", "Nb", "Nb", "N", "N", "N", "N", "N", "N", "Nb", "Nb", "Nb", "N", "N", "N", "Nb", "Nb", "Nb", "N", "N", "N"], "cartesian_positions_angstrom": [[-10.22, 3.086, -16.373], [-2.592, 1.29, -16.27], [-6.402, 4.886, -16.306], [-8.361, 4.097, -16.271], [-0.748, 2.329, -16.172], [-4.544, 0.505, -16.152], [-9.173, 0.563, -15.332], [-5.339, 2.378, -15.271], [-1.547, 4.174, -15.245], [-7.195, 1.343, -15.292], [-11.008, 4.931, -15.275], [-3.384, 3.138, -15.209], [-7.959, 3.203, -14.359], [-0.347, 1.358, -14.228], [-9.883, 2.301, -14.292], [-4.172, 4.997, -14.219], [-6.072, 4.107, -14.223], [-2.281, 0.523, -14.162], [-6.892, 0.496, -13.471], [-8.722, 4.949, -13.459], [-10.65, 4.085, -13.444], [-1.101, 3.139, -13.358], [-2.972, 2.321, -13.37], [-4.935, 1.387, -13.299], [0.065, 0.389, -11.982], [-7.701, 2.331, -12.034], [-3.906, 4.067, -11.757], [-5.49, 2.427, -11.453], [-1.999, 1.488, -9.675], [-5.624, 1.225, -9.494], [-9.518, 1.506, -9.483], [-3.643, 5.335, -9.55], [-0.043, 0.368, -9.39], [-7.704, 0.34, -9.05], [-1.919, 2.65, -7.692], [-5.651, 2.682, -7.626], [-9.578, 2.746, -7.581], [-3.791, 4.033, -7.649], [-0.047, 4.096, -7.707], [-7.588, 4.009, -7.577], [-1.902, 1.361, -5.732], [-9.537, 1.348, -5.698], [-5.703, 1.346, -5.719], [-11.448, -0.018, -5.738], [-7.619, 0.014, -5.68], [-3.791, -0.004, -5.724], [-11.43, 4.041, -3.81], [-7.62, 4.041, -3.81], [-3.81, 4.041, -3.81], [-9.525, 2.694, -3.81], [-5.715, 2.694, -3.81], [-1.905, 2.694, -3.81], [-9.525, 1.347, -1.905], [-5.715, 1.347, -1.905], [-1.905, 1.347, -1.905], [-7.62, 0.0, -1.905], [-3.81, 0.0, -1.905], [-11.43, 0.0, -1.905], [-7.62, 4.041, 0.0], [-3.81, 4.041, 0.0], [-11.43, 4.041, 0.0], [-5.715, 2.694, 0.0], [-1.905, 2.694, 0.0], [-9.525, 2.694, 0.0], [-5.715, 1.347, 1.905], [-1.905, 1.347, 1.905], [-9.525, 1.347, 1.905], [-3.81, 0.0, 1.905], [-11.43, 0.0, 1.905], [-7.62, 0.0, 1.905], [-3.81, 4.041, 3.81], [-11.43, 4.041, 3.81], [-7.62, 4.041, 3.81], [-1.905, 2.694, 3.81], [-9.525, 2.694, 3.81], [-5.715, 2.694, 3.81], [-1.909, 1.365, 5.747], [-9.544, 1.354, 5.73], [-5.694, 1.332, 5.677], [-11.456, -0.005, 5.718], [-7.624, 0.028, 5.686], [-3.782, -0.022, 5.742], [-7.591, 4.037, 7.553], [-0.045, 4.01, 7.629], [-3.796, 4.061, 7.681], [-5.673, 2.695, 7.554], [-9.513, 2.766, 7.611], [-1.964, 2.616, 7.752], [-0.111, 0.23, 9.247], [-7.648, 5.434, 9.398], [-5.701, 1.324, 9.418], [-9.562, 1.358, 9.484], [-3.724, 5.418, 9.626], [-1.92, 1.432, 9.737], [-5.88, 2.932, 11.087], [-7.96, 3.97, 11.205], [-3.934, 4.046, 11.589], [-9.348, 1.563, 11.785], [-10.975, 5.183, 12.246], [-7.052, 1.352, 12.497], [-7.902, 3.397, 13.663], [-9.852, 2.438, 13.687], [-2.29, 0.67, 13.686], [-4.163, 5.196, 13.754], [-0.398, 1.48, 13.779], [-6.052, 4.193, 13.918], [-1.126, 3.287, 14.554], [-8.717, 5.084, 14.596], [-10.64, 4.216, 14.572], [-4.891, 1.48, 14.646], [-6.82, 0.574, 14.794], [-2.964, 2.309, 14.854], [-3.787, 4.24, 15.521], [-7.598, 2.466, 15.588], [-11.39, 0.654, 15.614], [-1.798, 5.014, 15.616], [-9.428, 1.418, 15.659], [-5.634, 3.174, 15.74], [-10.222, 3.288, 16.541], [-2.609, 1.487, 16.617], [-6.409, 5.042, 16.675], [-8.376, 4.268, 16.672], [-0.707, 2.511, 16.676], [-4.59, 0.687, 16.748], [-5.282, 2.374, 17.666], [-1.475, 4.198, 17.582], [-9.092, 0.602, 17.6], [-2.208, 0.531, 18.494], [-9.817, 2.34, 18.473], [-6.014, 4.108, 18.543], [-4.159, 5.137, 18.677], [-0.351, 1.573, 18.617], [-7.972, 3.346, 18.642], [-4.945, 1.604, 19.561], [-1.153, 3.424, 19.487], [-8.775, 5.218, 19.479], [-2.972, 2.344, 19.579], [-10.596, 4.147, 19.553], [-6.782, 0.524, 19.622], [-5.696, 3.373, 20.577], [-1.897, 5.186, 20.522], [-9.511, 1.598, 20.5], [-3.712, 4.097, 20.63], [-11.346, 0.528, 20.577], [-7.518, 2.307, 20.624], [-4.506, 0.563, 21.505], [-0.714, 2.39, 21.433], [-8.32, 4.169, 21.462], [-6.462, 5.168, 21.653], [-2.659, 1.602, 21.625], [-10.279, 3.39, 21.59], [-7.194, 1.524, 22.5], [-3.391, 3.325, 22.52], [-11.026, 5.121, 22.453]]}, "structure_relaxed_in_r2scan": {"lattice_angstrom": [[0.0, 5.388, 0.0], [-11.43, 0.0, 0.0], [-1.58, -1.596, 39.752]], "species": ["Nb", "Nb", "Nb", "N", "N", "N", "Nb", "Nb", "Nb", "N", "N", "N", "Nb", "Nb", "N", "Nb", "N", "N", "Nb", "N", "Nb", "N", "Nb", "N", "S", "S", "S", "Zn", "S", "S", "S", "Zn", "Zn", "Zn", "Zn", "Zn", "Zn", "S", "S", "S", "S", "S", "S", "Zn", "Zn", "Zn", "S", "S", "S", "Zn", "Zn", "Zn", "S", "S", "S", "Zn", "Zn", "Zn", "S", "S", "S", "Zn", "Zn", "Zn", "S", "S", "S", "Zn", "Zn", "Zn", "S", "S", "S", "Zn", "Zn", "Zn", "S", "S", "S", "Zn", "Zn", "Zn", "S", "S", "S", "Zn", "Zn", "Zn", "Zn", "Zn", "S", "S", "Zn", "S", "Zn", "S", "S", "Zn", "S", "S", "Nb", "N", "N", "Nb", "Nb", "N", "N", "N", "Nb", "N", "Nb", "Nb", "N", "N", "N", "Nb", "Nb", "Nb", "N", "N", "N", "Nb", "Nb", "Nb", "N", "N", "N", "Nb", "Nb", "Nb", "N", "N", "N", "Nb", "Nb", "Nb", "N", "N", "N", "N", "N", "N", "Nb", "Nb", "Nb", "N", "N", "N", "Nb", "Nb", "Nb", "N", "N", "N"], "cartesian_positions_angstrom": [[-10.225, 3.037, -16.455], [-2.556, 1.259, -16.431], [-6.317, 4.845, -16.46], [-8.302, 4.019, -16.284], [-0.717, 2.241, -16.223], [-4.493, 0.461, -16.182], [-9.172, 0.443, -15.344], [-5.277, 2.293, -15.201], [-1.458, 4.07, -15.238], [-7.15, 1.204, -15.334], [-10.963, 4.833, -15.406], [-3.316, 3.04, -15.279], [-7.872, 3.085, -14.394], [-0.248, 1.106, -14.146], [-9.856, 2.24, -14.438], [-4.064, 4.804, -14.128], [-6.019, 4.091, -14.34], [-2.266, 0.499, -14.339], [-6.898, 0.417, -13.469], [-8.673, 4.876, -13.454], [-10.623, 4.036, -13.445], [-1.042, 3.02, -13.378], [-2.925, 2.353, -13.324], [-4.87, 1.313, -13.32], [0.038, 0.274, -11.925], [-7.69, 2.302, -12.066], [-3.894, 4.056, -11.726], [-5.436, 2.288, -11.56], [-2.033, 1.489, -9.649], [-5.647, 1.235, -9.501], [-9.541, 1.516, -9.481], [-3.678, 5.335, -9.504], [-0.067, 0.347, -9.427], [-7.723, 0.346, -9.052], [-1.926, 2.658, -7.681], [-5.676, 2.692, -7.631], [-9.601, 2.754, -7.582], [-3.81, 4.03, -7.616], [-0.062, 4.105, -7.704], [-7.611, 4.02, -7.578], [-1.909, 1.363, -5.725], [-9.546, 1.354, -5.698], [-5.718, 1.351, -5.72], [-11.453, -0.013, -5.739], [-7.632, 0.019, -5.68], [-3.803, 0.01, -5.714], [-11.43, 4.041, -3.81], [-7.62, 4.041, -3.81], [-3.81, 4.041, -3.81], [-9.525, 2.694, -3.81], [-5.715, 2.694, -3.81], [-1.905, 2.694, -3.81], [-9.525, 1.347, -1.905], [-5.715, 1.347, -1.905], [-1.905, 1.347, -1.905], [-7.62, 0.0, -1.905], [-3.81, 0.0, -1.905], [-11.43, 0.0, -1.905], [-7.62, 4.041, 0.0], [-3.81, 4.041, 0.0], [-11.43, 4.041, 0.0], [-5.715, 2.694, 0.0], [-1.905, 2.694, 0.0], [-9.525, 2.694, 0.0], [-5.715, 1.347, 1.905], [-1.905, 1.347, 1.905], [-9.525, 1.347, 1.905], [-3.81, 0.0, 1.905], [-11.43, 0.0, 1.905], [-7.62, 0.0, 1.905], [-3.81, 4.041, 3.81], [-11.43, 4.041, 3.81], [-7.62, 4.041, 3.81], [-1.905, 2.694, 3.81], [-9.525, 2.694, 3.81], [-5.715, 2.694, 3.81], [-1.893, 1.363, 5.746], [-9.536, 1.358, 5.736], [-5.684, 1.33, 5.674], [-11.443, -0.012, 5.738], [-7.618, 0.037, 5.676], [-3.767, -0.018, 5.738], [-7.577, 4.037, 7.538], [-0.025, 4.027, 7.671], [-3.764, 4.052, 7.669], [-5.649, 2.708, 7.535], [-9.508, 2.774, 7.61], [-1.922, 2.606, 7.752], [-0.072, 0.153, 9.407], [-7.616, 5.467, 9.352], [-5.655, 1.318, 9.387], [-9.536, 1.368, 9.485], [-3.676, 5.406, 9.603], [-1.891, 1.434, 9.738], [-5.847, 2.901, 11.063], [-7.892, 3.979, 11.142], [-3.921, 4.03, 11.564], [-9.361, 1.519, 11.79], [-11.058, 5.066, 12.056], [-7.061, 1.336, 12.454], [-7.951, 3.459, 13.58], [-9.855, 2.409, 13.606], [-2.356, 0.713, 13.597], [-4.19, 5.234, 13.698], [-0.382, 1.369, 13.644], [-6.076, 4.178, 13.873], [-1.108, 3.212, 14.572], [-8.753, 5.061, 14.534], [-10.754, 4.306, 14.378], [-4.911, 1.508, 14.559], [-6.813, 0.586, 14.753], [-2.995, 2.337, 14.828], [-3.819, 4.26, 15.45], [-7.633, 2.493, 15.501], [-11.416, 0.665, 15.638], [-1.766, 5.013, 15.496], [-9.504, 1.363, 15.533], [-5.642, 3.117, 15.704], [-10.244, 3.259, 16.419], [-2.619, 1.459, 16.528], [-6.454, 4.992, 16.588], [-8.463, 4.255, 16.66], [-0.708, 2.51, 16.732], [-4.638, 0.704, 16.674], [-5.319, 2.388, 17.65], [-1.493, 4.197, 17.514], [-9.135, 0.616, 17.557], [-2.207, 0.504, 18.404], [-9.861, 2.345, 18.416], [-6.059, 4.163, 18.447], [-4.176, 5.129, 18.63], [-0.37, 1.5, 18.609], [-7.974, 3.324, 18.593], [-4.933, 1.547, 19.596], [-1.176, 3.374, 19.459], [-8.795, 5.163, 19.44], [-3.001, 2.345, 19.495], [-10.625, 4.115, 19.5], [-6.815, 0.525, 19.532], [-5.721, 3.372, 20.482], [-1.934, 5.182, 20.439], [-9.523, 1.571, 20.449], [-3.742, 4.079, 20.627], [-11.352, 0.483, 20.565], [-7.543, 2.292, 20.602], [-4.553, 0.591, 21.463], [-0.735, 2.389, 21.384], [-8.376, 4.186, 21.402], [-6.544, 5.195, 21.586], [-2.696, 1.645, 21.555], [-10.317, 3.394, 21.562], [-7.198, 1.497, 22.51], [-3.409, 3.304, 22.522], [-11.052, 5.1, 22.465]]}}, {"contact_face": "(121)", "contact_strains_percent": [1.5, -0.3], "area_angstrom2": 82.1, "formula": "N50Nb42S56Zn52", "electron_barrier_eV": 1.13, "hole_barrier_eV": 2.22, "interface_energy_J_per_m2": 1.59, "k_mesh": [6, 2, 1], "largest_force_eV_per_angstrom": 0.084, "relaxation_settled": true, "thickest_mixed_layer_angstrom": 0.2, "contact_atoms": 92, "contact_atoms_over_3.6_angstrom_from_the_semiconductors": 56, "structure_from_the_learned_potential": {"lattice_angstrom": [[0.0, 5.388, 0.0], [-15.24, 0.0, 0.0], [3.712, -1.053, 39.754]], "species": ["Nb", "Nb", "N", "N", "Nb", "Nb", "N", "N", "N", "N", "Nb", "Nb", "N", "N", "Nb", "Nb", "N", "Nb", "N", "Nb", "N", "Nb", "Nb", "N", "N", "N", "Nb", "Zn", "S", "S", "S", "Zn", "S", "S", "S", "S", "Zn", "Zn", "S", "Zn", "Zn", "Zn", "Zn", "Zn", "S", "S", "Zn", "S", "S", "S", "S", "S", "S", "Zn", "Zn", "Zn", "Zn", "S", "S", "S", "S", "Zn", "Zn", "Zn", "Zn", "S", "S", "S", "S", "Zn", "Zn", "Zn", "Zn", "S", "S", "S", "S", "Zn", "Zn", "Zn", "Zn", "S", "S", "S", "S", "Zn", "Zn", "Zn", "Zn", "S", "S", "S", "S", "Zn", "Zn", "Zn", "Zn", "S", "S", "S", "S", "Zn", "Zn", "Zn", "Zn", "S", "S", "S", "Zn", "S", "Zn", "Zn", "Zn", "Zn", "S", "Zn", "S", "Zn", "S", "Zn", "S", "Zn", "S", "Zn", "Zn", "S", "S", "Zn", "S", "S", "Zn", "Zn", "S", "S", "S", "Nb", "N", "N", "N", "Nb", "Nb", "N", "Nb", "Nb", "N", "N", "Nb", "Nb", "N", "N", "Nb", "Nb", "N", "N", "N", "N", "Nb", "Nb", "N", "N", "N", "N", "Nb", "Nb", "Nb", "Nb", "N", "N", "Nb", "Nb", "N", "N", "N", "N", "Nb", "Nb", "N", "N", "Nb", "Nb", "N", "N", "Nb", "Nb", "N", "N", "Nb", "Nb", "N", "N", "N", "N", "Nb", "Nb", "N", "N", "Nb", "Nb", "N", "N"], "cartesian_positions_angstrom": [[-4.691, 0.181, -16.277], [-12.326, 2.935, -16.302], [-6.056, 1.939, -15.872], [-13.629, 4.773, -15.887], [-14.808, 1.199, -15.783], [-7.262, 3.73, -15.539], [-0.811, 3.008, -15.489], [-8.393, 0.22, -15.37], [-10.932, 3.87, -14.9], [-3.214, 1.052, -14.904], [-4.449, 2.862, -14.798], [-12.071, 0.42, -14.665], [-13.354, 2.178, -14.529], [-5.688, 4.69, -14.435], [-14.744, 4.207, -14.143], [-7.036, 1.282, -14.033], [-0.493, 0.395, -14.007], [-1.751, 2.217, -13.918], [-8.217, 2.965, -13.801], [-9.417, 4.783, -13.627], [-2.974, 3.698, -13.563], [-4.169, 5.33, -13.411], [-11.909, 3.127, -13.384], [-10.68, 1.26, -13.352], [-5.268, 1.762, -13.122], [-13.104, 4.828, -13.073], [-9.281, 2.052, -12.26], [-14.012, 0.95, -12.147], [-0.133, 2.828, -12.103], [-7.726, 5.538, -11.951], [-10.625, 3.992, -11.492], [-5.177, 2.436, -11.328], [-4.436, 4.515, -11.14], [-13.307, 1.131, -9.778], [-9.541, 1.463, -9.628], [-1.927, 1.401, -9.584], [-11.31, 5.341, -9.562], [-7.599, 0.23, -9.463], [-5.701, 1.514, -9.338], [-3.775, 5.518, -9.208], [-0.085, 0.232, -9.124], [-13.295, 2.602, -7.797], [-1.929, 2.643, -7.653], [-9.521, 2.733, -7.656], [-7.657, 4.136, -7.674], [-11.445, 4.013, -7.682], [-5.741, 2.853, -7.486], [-15.212, 3.944, -7.619], [-3.776, 4.051, -7.471], [-13.328, 1.35, -5.793], [-9.546, 1.369, -5.758], [-5.733, 1.363, -5.697], [-1.862, 1.343, -5.708], [-11.439, -0.02, -5.736], [-7.646, 0.026, -5.699], [-3.79, 0.061, -5.635], [0.029, -0.032, -5.71], [-11.43, 4.041, -3.81], [-7.62, 4.041, -3.81], [-3.81, 4.041, -3.81], [0.0, 4.041, -3.81], [-9.525, 2.694, -3.81], [-5.715, 2.694, -3.81], [-1.905, 2.694, -3.81], [-13.335, 2.694, -3.81], [-9.525, 1.347, -1.905], [-5.715, 1.347, -1.905], [-1.905, 1.347, -1.905], [-13.335, 1.347, -1.905], [-7.62, 0.0, -1.905], [-3.81, 0.0, -1.905], [0.0, 0.0, -1.905], [-11.43, 0.0, -1.905], [-7.62, 4.041, 0.0], [-3.81, 4.041, 0.0], [0.0, 4.041, 0.0], [-11.43, 4.041, 0.0], [-5.715, 2.694, 0.0], [-1.905, 2.694, 0.0], [-13.335, 2.694, 0.0], [-9.525, 2.694, 0.0], [-5.715, 1.347, 1.905], [-1.905, 1.347, 1.905], [-13.335, 1.347, 1.905], [-9.525, 1.347, 1.905], [-3.81, 0.0, 1.905], [0.0, 0.0, 1.905], [-11.43, 0.0, 1.905], [-7.62, 0.0, 1.905], [-3.81, 4.041, 3.81], [0.0, 4.041, 3.81], [-11.43, 4.041, 3.81], [-7.62, 4.041, 3.81], [-1.905, 2.694, 3.81], [-13.335, 2.694, 3.81], [-9.525, 2.694, 3.81], [-5.715, 2.694, 3.81], [-1.921, 1.371, 5.764], [-13.357, 1.336, 5.688], [-9.507, 1.321, 5.681], [-5.697, 1.344, 5.732], [-0.042, 0.002, 5.708], [-11.44, 0.021, 5.677], [-7.586, -0.014, 5.717], [-3.794, -0.025, 5.75], [-11.431, 4.029, 7.553], [-0.046, 4.052, 7.621], [-7.586, 4.013, 7.638], [-13.373, 2.729, 7.541], [-3.796, 4.074, 7.721], [-9.512, 2.705, 7.524], [-5.656, 2.676, 7.643], [-1.935, 2.664, 7.731], [-11.505, 5.405, 9.427], [-13.378, 1.352, 9.41], [-0.054, 5.42, 9.509], [-9.509, 1.244, 9.383], [-7.549, 5.404, 9.508], [-5.671, 1.337, 9.569], [-3.762, 5.334, 9.743], [-1.921, 1.411, 9.724], [-9.374, 2.856, 10.909], [-11.387, 3.839, 11.16], [-5.651, 2.836, 11.305], [-13.434, 2.681, 11.303], [-15.193, 4.168, 11.438], [-7.622, 4.11, 11.488], [-1.932, 2.905, 11.624], [-3.854, 4.141, 11.725], [-12.877, 1.14, 12.971], [-11.459, 4.726, 13.19], [-15.115, 5.482, 13.481], [-6.499, 1.921, 13.456], [-1.217, 2.233, 13.809], [-9.362, 0.373, 13.827], [-7.84, 3.874, 14.206], [-11.773, 4.058, 15.01], [-4.051, 1.249, 15.12], [-6.433, 4.699, 15.274], [-5.22, 2.872, 15.325], [-13.052, 0.501, 15.351], [-14.055, 2.142, 15.523], [-7.705, 1.122, 15.582], [-0.093, 3.646, 15.697], [-8.87, 2.954, 15.724], [-1.39, 5.345, 15.881], [-2.316, 1.587, 15.98], [-10.036, 4.668, 16.009], [-11.4, 1.153, 16.368], [-3.752, 3.75, 16.427], [-12.484, 3.036, 16.552], [-4.98, 0.139, 16.563], [-13.869, 4.747, 16.839], [-6.186, 2.056, 16.822], [-1.079, 2.857, 17.344], [-8.655, 0.286, 17.313], [-9.821, 2.161, 17.435], [-2.275, 4.652, 17.64], [-11.029, 3.924, 17.815], [-3.444, 1.094, 17.823], [-5.878, 4.684, 18.351], [-13.471, 2.031, 18.386], [-4.756, 2.956, 18.226], [-12.399, 0.308, 18.207], [-7.027, 1.034, 18.496], [-14.649, 3.696, 18.56], [-8.315, 2.836, 18.837], [-0.722, 5.477, 18.9], [-9.53, 4.63, 19.099], [-1.962, 1.854, 19.114], [-10.701, 1.101, 19.249], [-3.165, 3.722, 19.378], [-5.654, 1.972, 19.899], [-13.253, 4.685, 19.878], [-6.818, 3.856, 20.034], [-14.453, 1.145, 20.021], [-8.035, 0.268, 20.272], [-0.46, 2.9, 20.296], [-9.349, 2.07, 20.605], [-1.755, 4.679, 20.677], [-2.884, 1.019, 20.86], [-10.477, 3.786, 20.798], [-4.015, 2.738, 21.074], [-11.612, 5.511, 20.982], [-5.326, 4.56, 21.411], [-12.922, 1.89, 21.346], [-6.529, 0.992, 21.638], [-14.17, 3.645, 21.602], [-7.703, 2.867, 21.777], [-0.126, 0.108, 21.761], [-2.669, 3.721, 22.422], [-10.189, 1.075, 22.279], [-3.834, 0.198, 22.564], [-11.417, 2.934, 22.528], [-5.054, 1.994, 22.862], [-12.647, 4.689, 22.741], [-6.336, 3.807, 23.199], [-13.962, 1.036, 23.067], [-15.122, 2.766, 23.217], [-7.466, 0.168, 23.313]]}, "structure_relaxed_in_r2scan": {"lattice_angstrom": [[0.0, 5.388, 0.0], [-15.24, 0.0, 0.0], [3.727, -0.986, 39.79]], "species": ["Nb", "Nb", "N", "N", "Nb", "Nb", "N", "N", "N", "N", "Nb", "Nb", "N", "N", "Nb", "Nb", "N", "Nb", "N", "Nb", "N", "Nb", "Nb", "N", "N", "N", "Nb", "Zn", "S", "S", "S", "Zn", "S", "S", "S", "S", "Zn", "Zn", "S", "Zn", "Zn", "Zn", "Zn", "Zn", "S", "S", "Zn", "S", "S", "S", "S", "S", "S", "Zn", "Zn", "Zn", "Zn", "S", "S", "S", "S", "Zn", "Zn", "Zn", "Zn", "S", "S", "S", "S", "Zn", "Zn", "Zn", "Zn", "S", "S", "S", "S", "Zn", "Zn", "Zn", "Zn", "S", "S", "S", "S", "Zn", "Zn", "Zn", "Zn", "S", "S", "S", "S", "Zn", "Zn", "Zn", "Zn", "S", "S", "S", "S", "Zn", "Zn", "Zn", "Zn", "S", "S", "S", "Zn", "S", "Zn", "Zn", "Zn", "Zn", "S", "Zn", "S", "Zn", "S", "Zn", "S", "Zn", "S", "Zn", "Zn", "S", "S", "Zn", "S", "S", "Zn", "Zn", "S", "S", "S", "Nb", "N", "N", "N", "Nb", "Nb", "N", "Nb", "Nb", "N", "N", "Nb", "Nb", "N", "N", "Nb", "Nb", "N", "N", "N", "N", "Nb", "Nb", "N", "N", "N", "N", "Nb", "Nb", "Nb", "Nb", "N", "N", "Nb", "Nb", "N", "N", "N", "N", "Nb", "Nb", "N", "N", "Nb", "Nb", "N", "N", "Nb", "Nb", "N", "N", "Nb", "Nb", "N", "N", "N", "N", "Nb", "Nb", "N", "N", "Nb", "Nb", "N", "N"], "cartesian_positions_angstrom": [[-4.708, 0.121, -16.225], [-12.455, 3.003, -16.306], [-6.083, 1.892, -15.847], [-13.581, 4.746, -15.941], [-14.857, 1.08, -15.71], [-7.206, 3.728, -15.574], [-0.836, 2.972, -15.499], [-8.424, 0.192, -15.412], [-10.951, 3.872, -14.879], [-3.241, 1.032, -14.9], [-4.474, 2.865, -14.753], [-11.993, 0.415, -14.691], [-13.383, 2.119, -14.476], [-5.739, 4.672, -14.43], [-14.789, 4.139, -14.218], [-7.09, 1.222, -13.993], [-0.566, 0.378, -13.894], [-1.739, 2.152, -13.908], [-8.2, 2.959, -13.822], [-9.368, 4.795, -13.617], [-2.99, 3.683, -13.542], [-4.152, 5.276, -13.413], [-11.934, 3.14, -13.384], [-10.678, 1.248, -13.362], [-5.292, 1.766, -13.119], [-13.073, 4.811, -13.149], [-9.263, 2.029, -12.286], [-14.266, 0.948, -12.446], [-0.183, 2.915, -12.07], [-7.742, 5.512, -11.904], [-10.638, 3.951, -11.472], [-5.187, 2.393, -11.333], [-4.511, 4.496, -11.114], [-13.293, 1.189, -9.786], [-9.537, 1.44, -9.624], [-1.921, 1.371, -9.574], [-11.356, 5.35, -9.549], [-7.586, 0.223, -9.421], [-5.698, 1.511, -9.306], [-3.766, 5.492, -9.22], [-0.037, 0.22, -9.18], [-13.296, 2.572, -7.827], [-1.907, 2.637, -7.666], [-9.536, 2.724, -7.671], [-7.66, 4.118, -7.649], [-11.451, 4.012, -7.665], [-5.726, 2.857, -7.472], [-15.198, 3.95, -7.63], [-3.763, 4.042, -7.462], [-13.329, 1.356, -5.779], [-9.55, 1.369, -5.752], [-5.729, 1.356, -5.684], [-1.854, 1.345, -5.7], [-11.452, -0.015, -5.738], [-7.65, 0.032, -5.698], [-3.777, 0.065, -5.643], [0.035, -0.039, -5.728], [-11.43, 4.041, -3.81], [-7.62, 4.041, -3.81], [-3.81, 4.041, -3.81], [0.0, 4.041, -3.81], [-9.525, 2.694, -3.81], [-5.715, 2.694, -3.81], [-1.905, 2.694, -3.81], [-13.335, 2.694, -3.81], [-9.525, 1.347, -1.905], [-5.715, 1.347, -1.905], [-1.905, 1.347, -1.905], [-13.335, 1.347, -1.905], [-7.62, 0.0, -1.905], [-3.81, 0.0, -1.905], [0.0, 0.0, -1.905], [-11.43, 0.0, -1.905], [-7.62, 4.041, 0.0], [-3.81, 4.041, 0.0], [0.0, 4.041, 0.0], [-11.43, 4.041, 0.0], [-5.715, 2.694, 0.0], [-1.905, 2.694, 0.0], [-13.335, 2.694, 0.0], [-9.525, 2.694, 0.0], [-5.715, 1.347, 1.905], [-1.905, 1.347, 1.905], [-13.335, 1.347, 1.905], [-9.525, 1.347, 1.905], [-3.81, 0.0, 1.905], [0.0, 0.0, 1.905], [-11.43, 0.0, 1.905], [-7.62, 0.0, 1.905], [-3.81, 4.041, 3.81], [0.0, 4.041, 3.81], [-11.43, 4.041, 3.81], [-7.62, 4.041, 3.81], [-1.905, 2.694, 3.81], [-13.335, 2.694, 3.81], [-9.525, 2.694, 3.81], [-5.715, 2.694, 3.81], [-1.921, 1.369, 5.756], [-13.355, 1.336, 5.687], [-9.51, 1.32, 5.678], [-5.696, 1.343, 5.726], [-0.04, -0.001, 5.718], [-11.444, 0.016, 5.688], [-7.587, -0.014, 5.727], [-3.791, -0.025, 5.753], [-11.434, 4.025, 7.557], [-0.041, 4.047, 7.619], [-7.591, 4.01, 7.637], [-13.375, 2.722, 7.554], [-3.799, 4.069, 7.704], [-9.519, 2.702, 7.524], [-5.658, 2.675, 7.642], [-1.932, 2.664, 7.729], [-11.513, 5.393, 9.449], [-13.378, 1.342, 9.412], [-0.055, 5.409, 9.521], [-9.514, 1.23, 9.369], [-7.554, 5.396, 9.523], [-5.676, 1.328, 9.56], [-3.748, 5.339, 9.722], [-1.915, 1.415, 9.71], [-9.375, 2.836, 10.896], [-11.388, 3.805, 11.162], [-5.656, 2.831, 11.305], [-13.457, 2.653, 11.332], [-15.193, 4.174, 11.452], [-7.633, 4.097, 11.492], [-1.924, 2.907, 11.636], [-3.856, 4.14, 11.681], [-12.911, 1.074, 12.96], [-11.484, 4.651, 13.216], [-15.174, 5.528, 13.536], [-6.503, 1.958, 13.463], [-1.267, 2.22, 13.805], [-9.36, 0.403, 13.803], [-7.857, 3.9, 14.263], [-11.76, 4.048, 15.036], [-4.07, 1.253, 15.139], [-6.417, 4.709, 15.321], [-5.196, 2.841, 15.346], [-13.004, 0.512, 15.391], [-14.088, 2.139, 15.484], [-7.724, 1.095, 15.576], [-0.034, 3.637, 15.733], [-8.869, 2.952, 15.786], [-1.383, 5.447, 15.981], [-2.295, 1.69, 16.029], [-9.981, 4.71, 15.97], [-11.324, 1.178, 16.37], [-3.738, 3.777, 16.432], [-12.532, 3.013, 16.595], [-5.014, 0.15, 16.583], [-13.842, 4.789, 16.852], [-6.148, 2.037, 16.843], [-1.078, 2.887, 17.387], [-8.641, 0.301, 17.367], [-9.871, 2.161, 17.51], [-2.266, 4.72, 17.667], [-11.01, 3.97, 17.792], [-3.459, 1.104, 17.838], [-5.868, 4.68, 18.37], [-13.466, 2.06, 18.38], [-4.718, 2.971, 18.263], [-12.361, 0.35, 18.197], [-7.024, 1.043, 18.534], [-14.654, 3.726, 18.573], [-8.3, 2.844, 18.862], [-0.717, 5.482, 18.94], [-9.539, 4.643, 19.169], [-1.911, 1.884, 19.124], [-10.676, 1.164, 19.276], [-3.105, 3.761, 19.405], [-5.668, 1.978, 19.934], [-13.268, 4.708, 19.906], [-6.827, 3.903, 20.044], [-14.464, 1.183, 19.975], [-8.034, 0.306, 20.3], [-0.414, 2.971, 20.34], [-9.332, 2.15, 20.645], [-1.745, 4.724, 20.766], [-2.874, 1.052, 20.878], [-10.496, 3.8, 20.857], [-4.037, 2.74, 21.053], [-11.588, 5.525, 20.947], [-5.315, 4.573, 21.43], [-12.973, 1.894, 21.358], [-6.507, 0.973, 21.702], [-14.132, 3.685, 21.692], [-7.694, 2.886, 21.804], [-0.119, 0.148, 21.802], [-2.676, 3.735, 22.442], [-10.259, 1.12, 22.308], [-3.841, 0.244, 22.576], [-11.487, 2.936, 22.625], [-5.043, 2.051, 22.88], [-12.645, 4.757, 22.768], [-6.347, 3.83, 23.218], [-13.976, 1.107, 23.094], [-15.123, 2.808, 23.288], [-7.472, 0.263, 23.339]]}}], "notes_on_the_results": {"notes": ["in cells 1 and 2 the two interfaces together are rich in the semiconductor's anions, as the search could choose among a face's endings and add atoms; a real contact with fewer to draw on could have another barrier", "the search could add or remove atoms at the chemical potentials given, as if from a reservoir, and the interface energy includes what that gained; had the two crystals been their only source, with pure elements left over, the same cells would give 2.32 J/m², or less if those elements reacted in turn", "the calculated gap is 0.2 to 0.4 eV narrower than the measured one"]}, "run_times": ["structure search with the learned potential PET-MAD, 5 runs (154 to 222 atoms): 687 to 1,693 s each on 16 vCPUs (AMD EPYC).", "r²SCAN relaxation in our DFT code, 2 runs (154 to 200 atoms): 460 to 1,166 s each on 16 vCPUs (AMD EPYC, Intel Xeon).", "r²SCAN single point in our DFT code (154 atoms): 461 s on 16 vCPUs (AMD EPYC).", "r²SCAN single point in our DFT code (200 atoms): 390 s on 16 vCPUs (AMD EPYC)."]}